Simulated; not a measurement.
{"formula": "RbMnF3", "space_group": "Pm-3m", "property": "the electronic and static permittivities, Born charges and optical vibrations at Γ", "method": {"name": "the dielectric response, starting from the crystal as relaxed in r²SCAN+rVV10", "program": "our DFT code", "run_in": "PBEsol+U", "as_run": ["Perturbation theory here doesn't take r²SCAN+rVV10 with spin, so the crystal was relaxed again in PBEsol+U, with a U of 3.9 eV on Mn. Its cell is then 2.0% larger, and its gap on the k-mesh is 4.22 eV."], "in_general": "Perturbation theory gives the electronic permittivity and Born charges, without dispersion corrections. Where it can't take the ground state's functional, the crystal is relaxed in another. Harmonic vibrations give the ions' part. Against measurements, r²SCAN's electronic permittivity was typically 5% off (HSE06's 2%), at worst 31% high or 66% low, and the top frequency 3%. Across 120 crystals, r²SCAN's static permittivity was typically 4% off below 20, and 21% above. Our DFT code gives the electrons' response and force constants. A repeat uses VASP. Our own scripts take slopes where VASP gives only forces or Berry phases, impose symmetry and sum rules, find the modes, and apply Gonze and Lee's formulas.", "caveats": ["In our tests on other crystals, without a U, PBEsol's electronic permittivity was typically 10% above measurement, and more at narrow gaps."]}, "notes": ["Our DFT code calculated the response to a field and the vibrations at Γ by perturbation theory in PBEsol+U, for the relaxed crystal, in its magnetic order."], "values": {"electronic_permittivity": 2.45, "static_permittivity": 9.3, "refractive_index": 1.565, "birefringence": 0, "lowest_optical_vibration_at_Γ_in_cm⁻¹": 96, "highest_vibration_at_Γ_without_the_longitudinal_shift_in_cm⁻¹": 374, "highest_vibration_at_Γ_with_the_longitudinal_shift_in_cm⁻¹": 457}, "structure": {"cell": {"a": 4.212}, "sites": [["Rb", "1a", 0, 0, 0], ["Mn", "1b", 0.5, 0.5, 0.5], ["F", "3c", 0, 0.5, 0.5]], "relaxed_in": "r²SCAN+rVV10", "starting_structure": "a calculated one from the Materials Project"}, "notes_on_the_results": {"notes": ["Perturbation theory here doesn't take r²SCAN+rVV10 with spin, so the crystal was relaxed again in PBEsol+U, with a U of 3.9 eV on Mn. Its cell is then 2.0% larger, and its gap on the k-mesh is 4.22 eV. In our tests on other crystals, without a U, PBEsol's electronic permittivity was typically 10% above measurement, and more at narrow gaps.", "Electronic permittivity ε∞, with the ions held: 2.45. Well below the gap and above the vibrations, the mean gives a refractive index of 1.565.", "Born charges in e, as means over directions: Rb +1.26, Mn +2.37, F −1.21 (principal values −1.77, −0.93 and −0.93).", "Static permittivity, with the ions free and the cell held: 9.27. Of the 6.83 that the ions add to the mean, 3.00 comes from the vibration at 177 cm⁻¹ (kinetic energy 60% F and 40% Mn), 2.96 from that at 96 cm⁻¹ (56% Rb, 26% F and 18% Mn) and 0.87 from that at 374 cm⁻¹ (85% F and 15% Mn). The polar vibrations' mean frequency, weighted by what each adds and taken over inverse squares, is 127 cm⁻¹.", "Optical vibrations at Γ, without the longitudinal shift, in cm⁻¹: 96* (×3), 133 (×3), 177* (×3), 374* (×3). Those marked * are infrared-active. The lowest one's kinetic energy is 56% Rb, 26% F and 18% Mn, and the highest one's 85% F and 15% Mn. With the field that a long polar wave brings, the highest frequency in any direction is 457 cm⁻¹, and that vibration's kinetic energy is 75% F and 24% Mn."]}, "run_times": {"this_calculation": ["Our DFT code, PBEsol+U single point, 2 runs (10 atoms, spin-polarised): 4 s (4×4×4 k-mesh) and 8 s (7×7×7 k-mesh) on 4 vCPUs (AMD EPYC).", "Our DFT code, PBEsol+U relaxation (10 atoms, 4×4×4 k-mesh, spin-polarised, 4 steps): 16 s on 4 vCPUs (Intel Xeon).", "Our DFT code, PBEsol+U single point with band energies, 2 runs (10 atoms, 7×7×7 k-mesh, spin-polarised): 10 s (bands at 33 k-points) and 14 s (bands at 12 k-points) on 4 vCPUs.", "Our DFT code, PBEsol+U DFPT Γ-point phonons, permittivity and Born charges with their ground state (10 atoms, 4×4×4 k-mesh, spin-polarised): 81 s on 4 vCPUs (AMD EPYC).", "Together these used 8.9 vCPU-minutes."]}}